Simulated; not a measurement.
{"formula": "Nd3MnAlS7", "space_group": "P6_3", "property": "infrared spectrum", "method": {"name": "r²SCAN, from the harmonic vibrations at Γ and the Born charges, with those charges from Berry phases, and with the electronic permittivity in HSE06", "program": "our DFT code", "known_error": "In our tests of r²SCAN on 200 measured infrared and Raman lines of 41 crystals, half of the frequencies were within 1.6% and nine in ten within 7%, soft ones worst, but no intensity was compared with a measurement; none of those tests used our PAW files with 4f in the core or was on a magnet."}, "notes": ["By symmetry, the optical modes are 12E2, seen in Raman spectra alone; 11A + 11E1, seen in both Raman and infrared spectra; and 12B, seen in neither.", "Only a few kinds of bond are examined in naming a mode's motion, so it may also stretch others.", "The lines are at their harmonic, transverse frequencies. Stability away from Γ wasn't calculated. Intensities are areas, averaged over directions and for a mole of the formula as it's written. A relative one has the largest as 100, and is null where symmetry forbids the line. Brackets give the direction of the field that is absorbed. Only the main shares of the kinetic energy are given.", "The remaining notes are on the crystal's structure and ground state.", "Nd is calculated as trivalent, with its 4f electrons held in the core, so their moment and levels are left out. Its PAW file is pslibrary's, regenerated with an added f projector that was set by agreement with VASP.", "r²SCAN can choose the wrong magnetic order, or give one to a crystal that really has none."], "caution": "Some of these results are doubtful; see the notes after them.", "values": {"infrared_active_lines": 22, "strongest_line_cm-1": 205, "its_intensity_km_per_mol": 839, "total_intensity_km_per_mol": 6154, "highest_polar_longitudinal_frequency_cm-1": 496, "lines": [{"frequency_cm-1": 52, "symmetry": "A (∥ c)", "relative_intensity": 0, "raman_active": true, "kinetic_energy": "Nd 84%"}, {"frequency_cm-1": 76, "symmetry": "E2", "relative_intensity": null, "raman_active": true, "kinetic_energy": "Nd 90%"}, {"frequency_cm-1": 78, "symmetry": "B", "relative_intensity": null, "raman_active": false, "kinetic_energy": "Nd 92%"}, {"frequency_cm-1": 78, "symmetry": "E1 (⊥ c)", "relative_intensity": 0, "raman_active": true, "kinetic_energy": "Nd 91%"}, {"frequency_cm-1": 85, "symmetry": "E2", "relative_intensity": null, "raman_active": true, "kinetic_energy": "Nd 77%"}, {"frequency_cm-1": 88, "symmetry": "A (∥ c)", "relative_intensity": 2, "raman_active": true, "kinetic_energy": "Mn 62%, S 22%, Nd 16%"}, {"frequency_cm-1": 89, "symmetry": "B", "relative_intensity": null, "raman_active": false, "kinetic_energy": "Nd 79%"}, {"frequency_cm-1": 92, "symmetry": "E1 (⊥ c)", "relative_intensity": 1, "raman_active": true, "kinetic_energy": "Nd 72%, Mn 20%"}, {"frequency_cm-1": 104, "symmetry": "E2", "relative_intensity": null, "raman_active": true, "kinetic_energy": "Nd 80%"}, {"frequency_cm-1": 124, "symmetry": "E2", "relative_intensity": null, "raman_active": true, "kinetic_energy": "Mn 71%"}, {"frequency_cm-1": 130, "symmetry": "E1 (⊥ c)", "relative_intensity": 0, "raman_active": true, "kinetic_energy": "S 48%, Mn 27%"}, {"frequency_cm-1": 134, "symmetry": "B", "relative_intensity": null, "raman_active": false, "kinetic_energy": "Nd 90%"}, {"frequency_cm-1": 147, "symmetry": "E1 (⊥ c)", "relative_intensity": 89, "raman_active": true, "kinetic_energy": "S 46%, Nd 35%, Al 16%"}, {"frequency_cm-1": 150, "symmetry": "E2", "relative_intensity": null, "raman_active": true, "kinetic_energy": "S 55%, Al 30%"}, {"frequency_cm-1": 151, "symmetry": "A (∥ c)", "relative_intensity": 95, "raman_active": true, "kinetic_energy": "S 51%, Nd 25%, Mn 24%", "motion": "stretches Mn–S"}, {"frequency_cm-1": 164, "symmetry": "A (∥ c)", "relative_intensity": 4, "raman_active": true, "kinetic_energy": "S 58%, Nd 34%"}, {"frequency_cm-1": 170, "symmetry": "A (∥ c)", "relative_intensity": 59, "raman_active": true, "kinetic_energy": "Nd 64%, S 30%"}, {"frequency_cm-1": 174, "symmetry": "B", "relative_intensity": null, "raman_active": false, "kinetic_energy": "Mn 64%, S 28%"}, {"frequency_cm-1": 175, "symmetry": "E1 (⊥ c)", "relative_intensity": 57, "raman_active": true, "kinetic_energy": "S 88%"}, {"frequency_cm-1": 186, "symmetry": "B", "relative_intensity": null, "raman_active": false, "kinetic_energy": "S 90%", "motion": "turns AlS₄ groups"}, {"frequency_cm-1": 188, "symmetry": "E2", "relative_intensity": null, "raman_active": true, "kinetic_energy": "S 88%", "motion": "stretches Mn–S"}, {"frequency_cm-1": 201, "symmetry": "E2", "relative_intensity": null, "raman_active": true, "kinetic_energy": "S 87%"}, {"frequency_cm-1": 203, "symmetry": "B", "relative_intensity": null, "raman_active": false, "kinetic_energy": "S 59%, Nd 18%, Al 18%", "motion": "shifts AlS₄ groups"}, {"frequency_cm-1": 205, "symmetry": "E1 (⊥ c)", "relative_intensity": 100, "raman_active": true, "kinetic_energy": "S 69%, Mn 22%", "motion": "stretches Mn–S"}, {"frequency_cm-1": 208, "symmetry": "A (∥ c)", "relative_intensity": 0, "raman_active": true, "kinetic_energy": "S 88%", "motion": "turns AlS₄ groups"}, {"frequency_cm-1": 217, "symmetry": "A (∥ c)", "relative_intensity": 1, "raman_active": true, "kinetic_energy": "S 91%"}, {"frequency_cm-1": 218, "symmetry": "E1 (⊥ c)", "relative_intensity": 47, "raman_active": true, "kinetic_energy": "S 88%"}, {"frequency_cm-1": 224, "symmetry": "E2", "relative_intensity": null, "raman_active": true, "kinetic_energy": "S 95%"}, {"frequency_cm-1": 231, "symmetry": "E2", "relative_intensity": null, "raman_active": true, "kinetic_energy": "S 94%"}, {"frequency_cm-1": 234, "symmetry": "E1 (⊥ c)", "relative_intensity": 4, "raman_active": true, "kinetic_energy": "S 92%"}, {"frequency_cm-1": 240, "symmetry": "B", "relative_intensity": null, "raman_active": false, "kinetic_energy": "S 97%"}, {"frequency_cm-1": 255, "symmetry": "B", "relative_intensity": null, "raman_active": false, "kinetic_energy": "S 81%, Mn 17%", "motion": "stretches Mn–S"}, {"frequency_cm-1": 258, "symmetry": "E1 (⊥ c)", "relative_intensity": 84, "raman_active": true, "kinetic_energy": "S 92%"}, {"frequency_cm-1": 259, "symmetry": "E2", "relative_intensity": null, "raman_active": true, "kinetic_energy": "S 94%"}, {"frequency_cm-1": 264, "symmetry": "A (∥ c)", "relative_intensity": 5, "raman_active": true, "kinetic_energy": "S 91%"}, {"frequency_cm-1": 266, "symmetry": "B", "relative_intensity": null, "raman_active": false, "kinetic_energy": "S 96%"}, {"frequency_cm-1": 277, "symmetry": "E2", "relative_intensity": null, "raman_active": true, "kinetic_energy": "S 98%"}, {"frequency_cm-1": 280, "symmetry": "A (∥ c)", "relative_intensity": 22, "raman_active": true, "kinetic_energy": "S 87%"}, {"frequency_cm-1": 291, "symmetry": "B", "relative_intensity": null, "raman_active": false, "kinetic_energy": "S 89%", "motion": "bends AlS₄ groups"}, {"frequency_cm-1": 297, "symmetry": "E1 (⊥ c)", "relative_intensity": 0, "raman_active": true, "kinetic_energy": "S 91%"}, {"frequency_cm-1": 356, "symmetry": "A (∥ c)", "relative_intensity": 3, "raman_active": true, "kinetic_energy": "S 99%", "motion": "stretches Al–S symmetrically"}, {"frequency_cm-1": 358, "symmetry": "B", "relative_intensity": null, "raman_active": false, "kinetic_energy": "S 98%", "motion": "stretches Al–S symmetrically"}, {"frequency_cm-1": 428, "symmetry": "E1 (⊥ c)", "relative_intensity": 95, "raman_active": true, "kinetic_energy": "Al 58%, S 42%", "motion": "stretches Al–S antisymmetrically"}, {"frequency_cm-1": 444, "symmetry": "E2", "relative_intensity": null, "raman_active": true, "kinetic_energy": "Al 58%, S 42%", "motion": "stretches Al–S antisymmetrically"}, {"frequency_cm-1": 475, "symmetry": "A (∥ c)", "relative_intensity": 61, "raman_active": true, "kinetic_energy": "Al 60%, S 40%", "motion": "stretches Al–S antisymmetrically"}, {"frequency_cm-1": 479, "symmetry": "B", "relative_intensity": null, "raman_active": false, "kinetic_energy": "Al 62%, S 38%", "motion": "stretches Al–S antisymmetrically"}]}, "structure": {"cell": {"a": 10.009, "c": 6.146}, "sites": [["Nd", "6c", 0.1466, 0.3774, 0], ["Mn", "2a", 0, 0, 0.3016], ["Al", "2b", "1/3", "2/3", 0.4213], ["S", "2b", "1/3", "2/3", 0.783], ["S", "6c", 0.0951, 0.2373, 0.565], ["S", "6c", 0.0981, 0.5776, 0.2735]], "relaxed_in": "r²SCAN", "starting_structure": "a calculated one from the Materials Project"}, "ground_state": {"method": "r²SCAN", "program": "our DFT code", "energy_above_hull_meV_per_atom": 0, "magnetic_order_without_4f_moments": "antiferromagnetic"}, "notes_on_the_results": {"notes": ["The field's k-mesh was a little too coarse. So HSE06's response is corrected by half of the change that PBEsol+U shows from that mesh to a converged one, since HSE06's electronic permittivity changed by about that share in our tests. Uncorrected, the mean electronic permittivity is 6.19. In our tests HSE06's electronic permittivity was 5% below the measured one in MnO, and 7 to 25% below PBEsol+U's in four oxides.", "The second strongest line, at 151 cm⁻¹, is 95% as strong as the strongest, so a small error could make them change places.", "The Born charges, as means over directions and each element's atoms, are 4.15 for Nd, 2.29 for Mn, 2.60 for Al and −2.48 for S. A line's dipole needn't follow from the mean Born charges, since their principal values run from 3.38 to 5.20 for Nd, from 1.96 to 2.96 for Mn and from −3.02 to −1.86 for S.", "The remaining notes are on the crystal's structure and ground state.", "Without a U, the gap in r²SCAN of a compound with moments on an open d shell can be several times too narrow."]}, "run_times": {"this_property": ["Our DFT code, r²SCAN finite-difference Γ-point phonons with their ground state (24 atoms, 45 k-points, spin-polarised): 18 min on 16 vCPUs (AMD EPYC).", "Our DFT code, r²SCAN single point with Berry-phase polarisation, 25 runs (24 atoms, 45 k-points, spin-polarised): 26 to 76 s each on 16 vCPUs, summing to 20 min.", "Our DFT code, HSE06 single point (24 atoms, 12 k-points, spin-polarised): 3.1 min on 16 vCPUs (Intel Xeon).", "Our DFT code, HSE06 DFPT permittivity and Born charges with their ground state (24 atoms, 12 k-points, spin-polarised): 26 min on 32 vCPUs (Intel Xeon).", "Our DFT code, PBEsol+U single point (24 atoms, 36 k-points, spin-polarised): 78 s on 4 vCPUs (Intel Xeon).", "Our DFT code, PBEsol+U single point (24 atoms, 96 k-points, spin-polarised): 33 s on 16 vCPUs (AMD EPYC).", "Our DFT code, PBEsol+U single point with band energies, 4 runs (24 atoms, 96 k-points, spin-polarised): from 38 s (bands at 21 k-points) to 3.2 min (bands at 88 k-points) on 16 vCPUs, summing to 6.3 min.", "Our DFT code, PBEsol+U DFPT permittivity and Born charges with their ground state (24 atoms, 12 k-points, spin-polarised): 70 s on 16 vCPUs (AMD EPYC).", "Our DFT code, PBEsol+U DFPT permittivity and Born charges with their ground state (24 atoms, 45 k-points, 288-point k-mesh for the field's response in a reduced basis, spin-polarised): 8.5 min on 32 vCPUs (Intel Xeon).", "Together these used 32 vCPU-hours."]}}